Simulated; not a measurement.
{"material": "PdGa₅ on GaN(000-1)", "family": "contacts to nitride semiconductors", "design": {"semiconductor": "GaN", "face": "(000-1)", "contact": "PdGa5"}, "name": "PdGa₅ on GaN(000-1)", "semiconductor": "GaN", "semiconductor_face": "(000-1)", "contact": "PdGa5", "contact_structure": "relaxed from COD 1522867", "contact_space_group": "I4/mcm", "spin": "none, so any magnetic order is left out", "terminating_element": null, "segregated_element": null, "method": "Periodic cells of alternating semiconductor and contact, each with two interfaces and its own orientation of the contact, which takes the strain. The learned potential PET-MAD chose each cell's endings and arrangement. Our DFT code then relaxed all but the semiconductor's middle in r²SCAN (PAW, 480 eV). A barrier joins r²SCAN's Fermi level to the bulk's HSE06 band edges through the electrostatic potential in that middle, with spin–orbit coupling in the valence edge. It is the named face's, and the interface energy is the mean of that face's and the opposite one's. The interface energy is against the bulk semiconductor and the strained contact, whose strain energy is the learned potential's, at the chemical potentials given, which are in the middle of any range that is left free, and against the pure element for any added atoms. That with no reservoir has each cell at the potentials that favour it least, of those that the two crystals allow. A relaxation has settled once its forces are under 0.12 eV/Å and the next step promises under 0.03 eV, or once they are under 0.35 eV/Å and two steps have gained under 0.03 eV.", "check_against_measurements": {"summary": "This method failed its comparison with measurements on such contacts. Against published electron barriers of 13 contacts on GaN and AlN, it was 1.16 eV off (root mean square), though studies of n-type and p-type layers differ by more than that among themselves. Within one study, the difference between two contacts was 1.00 eV off, which is worse than the 0.42 eV of predicting none. AlGaN₂, BN, most compounds and interface energies are unchecked. That comparison came before the search was made to favour stoichiometric faces, and a rerun of most of its cases was still worse than predicting none. The calculated gaps of GaN and AlN are 3.15 and 5.61 eV, against a measured 3.43 (Liu et al., MRS Proceedings) and 6.02 (Physical Review B 82, 075208, 2010). So these values are this method's, and aren't known to be a real contact's.", "properties": {}}, "notes": ["on this polar face the barrier is rough, as the potential's slope in the semiconductor's middle is followed in a straight line to the face", "every interface is clean and at 0 K; the search lets the outer 3 to 4 Å of each crystal mix, which for a reactive metal can take up most or all of the contact, as that may be only 11 Å thick", "the search is short and can miss the lowest arrangement, and the barriers have no image lowering or band bending", "the k-mesh is shifted to leave out the zone's centre, so states at a band's very edge aren't sampled; a negative barrier means that the Fermi level lies in the band, and its size is rough", "VASP supplied the band edges' small steps from the k-mesh to the true extrema, and the spin–orbit shift", "in choosing the cells, any more or less N than a stoichiometric face has was priced at whichever end of the semiconductor's range of chemical potentials favours it least", "the search could add or remove outer atoms, so the element that meets the contact needn't be the one that usually ends this face"], "electron_barrier_eV": 1.19, "hole_barrier_eV": 1.96, "hse06_band_gap_eV": 3.15, "interface_energy_J_per_m2": 0.96, "interface_energy_with_no_reservoir_J_per_m2": 1.2, "values_are": "means over the cells", "cells_without_a_result": 0, "barrier_standard_error_eV": 0.19, "barrier_standard_error_is": "from the 0.27 eV by which such a contact's cells usually scatter", "chemical_potentials_against_the_elements_eV": {"Ga": -0.13, "N": -1.17, "Pd": -0.66}, "cells": [{"contact_face": "(103)", "contact_strains_percent": [1.8, -0.9], "area_angstrom2": 70.4, "formula": "Ga117N72Pd13", "electron_barrier_eV": 1.17, "hole_barrier_eV": 1.99, "interface_energy_J_per_m2": 0.95, "rough_electron_barrier_at_the_opposite_face_eV": 1.06, "k_mesh": [4, 2, 1], "largest_force_eV_per_angstrom": 0.096, "relaxation_settled": true, "thickest_mixed_layer_angstrom": 0.0, "contact_atoms": 58, "contact_atoms_over_3.6_angstrom_from_the_semiconductors": 41, "structure_from_the_learned_potential": {"lattice_angstrom": [[-3.188, 5.523, 0.0], [-7.971, -8.284, 0.0], [3.328, 5.364, 37.632]], "species": ["Ga", "Pd", "Ga", "Ga", "Ga", "Ga", "Pd", "Ga", "Ga", "Pd", "Ga", "Ga", "Ga", "Ga", "Pd", "Ga", "Pd", "Ga", "Ga", "Ga", "Ga", "Ga", "Ga", "Ga", "Ga", "N", "N", "N", "N", "N", "N", "N", "N", "Ga", "Ga", "Ga", "Ga", "Ga", "Ga", "Ga", "Ga", "N", "N", "N", "N", "N", "N", "N", "N", "Ga", "Ga", "Ga", "Ga", "Ga", "Ga", "Ga", "Ga", "N", "N", "N", "N", "N", "N", "N", "N", "Ga", "Ga", "Ga", "Ga", "Ga", "Ga", "Ga", "Ga", "N", "N", "N", "N", "N", "N", "N", "N", "Ga", "Ga", "Ga", "Ga", "Ga", "Ga", "Ga", "Ga", "N", "N", "N", "N", "N", "N", "N", "N", "Ga", "Ga", "Ga", "Ga", "Ga", "Ga", "Ga", "Ga", "N", "N", "N", "N", "N", "N", "N", "N", "Ga", "Ga", "Ga", "Ga", "Ga", "Ga", "Ga", "Ga", "N", "N", "N", "N", "N", "N", "N", "N", "Ga", "Ga", "Ga", "Ga", "Ga", "Ga", "Ga", "Ga", "N", "N", "N", "N", "N", "N", "N", "N", "Ga", "Ga", "Ga", "Ga", "Ga", "Ga", "Ga", "Ga", "N", "N", "N", "N", "N", "N", "N", "N", "Ga", "Ga", "Ga", "Ga", "Ga", "Ga", "Ga", "Pd", "Pd", "Ga", "Pd", "Pd", "Ga", "Ga", "Ga", "Ga", "Ga", "Ga", "Pd", "Ga", "Ga", "Ga", "Ga", "Ga", "Pd", "Ga", "Ga", "Ga", "Ga", "Ga", "Pd", "Ga", "Ga", "Ga", "Ga", "Ga", "Pd", "Ga", "Ga", "Ga", "Ga"], "cartesian_positions_angstrom": [[-3.707, 0.574, -15.831], [-1.229, 1.1, -15.708], [-7.335, -5.294, -15.404], [-4.274, 3.977, -15.502], [-5.968, 1.689, -15.158], [-7.925, -0.328, -14.891], [-8.263, -3.147, -14.348], [-4.875, -2.194, -14.388], [-9.545, -5.104, -13.424], [-3.18, 5.185, -13.464], [-2.229, 0.727, -13.256], [-4.728, 0.133, -13.263], [-6.334, -4.177, -13.036], [-4.855, 3.188, -13.125], [-6.967, 1.505, -12.967], [-9.472, -1.351, -12.944], [-6.774, -1.424, -12.801], [-3.181, 5.477, -10.853], [-4.756, -2.82, -10.723], [-6.392, 0.021, -10.701], [-6.378, -5.512, -10.655], [-3.202, 0.016, -10.672], [-4.808, 2.764, -10.667], [-7.932, -2.714, -10.655], [-1.599, 2.741, -10.77], [-1.568, 0.901, -10.098], [-7.991, -4.577, -10.098], [-9.578, -1.856, -10.071], [-3.214, -1.821, -10.055], [-3.178, 3.667, -10.084], [-6.321, -1.846, -10.032], [-4.792, 0.927, -10.036], [-4.791, -4.627, -9.975], [-9.576, -1.852, -8.091], [-3.197, -1.837, -8.077], [-3.183, 3.68, -8.116], [-1.581, 0.912, -8.116], [-4.784, 0.922, -8.07], [-4.784, -4.612, -8.037], [-6.359, -1.844, -8.057], [-7.982, -4.601, -8.099], [-1.596, 2.751, -7.486], [-7.972, -2.763, -7.477], [-3.181, 0.005, -7.474], [-4.783, 2.768, -7.476], [-6.396, -5.532, -7.469], [-4.775, -2.767, -7.442], [-6.37, -0.007, -7.445], [-11.162, -2.773, -7.476], [-7.973, -2.764, -5.504], [-6.373, -0.002, -5.487], [-4.779, 2.765, -5.507], [-6.385, -5.527, -5.501], [-4.779, -2.762, -5.485], [-3.183, 0.003, -5.505], [-9.566, -5.526, -5.513], [-0.001, -0.004, -5.509], [-9.568, -1.845, -4.879], [-4.787, -4.608, -4.875], [-3.185, -1.838, -4.876], [-7.976, -4.604, -4.879], [-6.38, -1.845, -4.874], [-4.779, 0.922, -4.878], [-3.186, 3.68, -4.88], [-1.591, 0.92, -4.88], [-9.565, -1.841, -2.917], [-4.783, -4.602, -2.917], [-3.188, -1.841, -2.917], [-7.971, -4.602, -2.917], [-6.377, -1.841, -2.917], [-4.783, 0.92, -2.917], [-3.188, 3.682, -2.917], [-1.594, 0.92, -2.917], [-7.971, -2.761, -2.277], [-6.377, 0.0, -2.277], [-4.783, 2.761, -2.277], [-6.377, -5.522, -2.277], [-4.783, -2.761, -2.277], [-3.188, 0.0, -2.277], [-9.565, -5.522, -2.277], [0.0, 0.0, -2.277], [-7.971, -2.761, -0.32], [-6.377, 0.0, -0.32], [-4.783, 2.761, -0.32], [-6.377, -5.522, -0.32], [-4.783, -2.761, -0.32], [-3.188, 0.0, -0.32], [-9.565, -5.522, -0.32], [0.0, 0.0, -0.32], [-9.565, -1.841, 0.32], [-4.783, -4.602, 0.32], [-3.188, -1.841, 0.32], [-7.971, -4.602, 0.32], [-6.377, -1.841, 0.32], [-4.783, 0.92, 0.32], [-3.188, 3.682, 0.32], [-1.594, 0.92, 0.32], [-9.565, -1.841, 2.277], [-4.783, -4.602, 2.277], [-3.188, -1.841, 2.277], [-7.971, -4.602, 2.277], [-6.377, -1.841, 2.277], [-4.783, 0.92, 2.277], [-3.188, 3.682, 2.277], [-1.594, 0.92, 2.277], [-7.971, -2.761, 2.917], [-6.377, 0.0, 2.917], [-4.783, 2.761, 2.917], [-6.377, -5.522, 2.917], [-4.783, -2.761, 2.917], [-3.188, 0.0, 2.917], [-9.565, -5.522, 2.917], [0.0, 0.0, 2.917], [-7.968, -2.759, 4.865], [-6.378, 0.002, 4.865], [-4.783, 2.765, 4.863], [-6.377, -5.521, 4.869], [-4.784, -2.758, 4.866], [-3.188, 0.003, 4.866], [-9.565, -5.518, 4.862], [0.003, 0.002, 4.864], [-9.562, -1.843, 5.51], [-4.782, -4.599, 5.511], [-3.19, -1.841, 5.507], [-7.974, -4.599, 5.513], [-6.378, -1.838, 5.519], [-4.786, 0.925, 5.505], [-3.189, 3.683, 5.51], [-1.591, 0.926, 5.502], [-1.586, 0.932, 7.445], [-4.787, 0.932, 7.448], [-3.185, 3.686, 7.456], [-3.192, -1.842, 7.452], [-9.557, -1.852, 7.456], [-4.782, -4.596, 7.456], [-7.982, -4.598, 7.461], [-6.38, -1.837, 7.469], [-3.189, 0.008, 8.054], [-6.382, -5.526, 8.071], [-11.158, -2.758, 8.099], [-4.78, 2.772, 8.105], [-1.602, 2.763, 8.124], [-6.375, 0.009, 8.116], [-4.787, -2.758, 8.115], [-7.965, -2.766, 8.136], [-3.16, 0.026, 9.976], [-6.393, -5.542, 9.991], [-7.982, -8.259, 10.046], [-4.769, 2.792, 10.049], [-6.368, 0.033, 10.062], [-4.791, -2.757, 10.064], [-1.612, 2.735, 10.087], [-7.969, -2.78, 10.095], [-3.191, -1.818, 10.632], [-4.747, 0.952, 10.668], [-1.601, 0.899, 10.705], [-9.563, -1.847, 10.677], [-4.816, -4.61, 10.667], [-7.974, -4.637, 10.709], [-3.177, 3.713, 10.731], [-6.376, -1.817, 10.728], [-3.197, -1.503, 12.538], [-4.273, 0.953, 12.57], [-5.114, -4.857, 12.578], [-7.982, -5.037, 12.63], [-3.279, 4.014, 12.66], [-6.309, -1.577, 12.66], [-9.568, -1.669, 12.634], [-1.693, 0.61, 12.933], [-4.934, 2.837, 14.18], [-6.279, 0.646, 14.091], [-4.629, -2.817, 14.077], [-9.273, -3.563, 14.22], [-6.81, -3.626, 14.697], [-2.412, 2.388, 14.611], [-8.004, -7.649, 15.037], [-2.455, -0.391, 15.274], [-5.742, -1.026, 15.838], [-7.271, -5.612, 16.243], [-4.761, -4.885, 16.118], [-3.159, -2.847, 16.327], [-8.309, -2.006, 16.303], [-9.665, -4.318, 16.684], [-3.772, 1.922, 16.819], [-5.697, -2.86, 17.568], [-3.797, -0.612, 17.538], [-1.097, -0.272, 17.544], [-5.991, 0.609, 18.153], [-5.349, -5.605, 18.342], [-8.554, -6.102, 18.426], [-2.324, -2.473, 18.955], [-2.918, 3.503, 18.878], [-9.108, -2.717, 18.92], [-2.836, 0.904, 19.506], [-4.503, -1.184, 19.907], [-6.672, -3.377, 19.87], [-0.457, 0.065, 20.318], [-6.717, -6.077, 20.271], [-7.079, -0.046, 20.567], [-8.942, -4.775, 20.743], [-3.625, 2.795, 21.255], [-3.488, -3.131, 21.508]]}, "structure_relaxed_in_r2scan": {"lattice_angstrom": [[-3.188, 5.523, 0.0], [-7.971, -8.284, 0.0], [3.386, 5.409, 37.607]], "species": ["Ga", "Pd", "Ga", "Ga", "Ga", "Ga", "Pd", "Ga", "Ga", "Pd", "Ga", "Ga", "Ga", "Ga", "Pd", "Ga", "Pd", "Ga", "Ga", "Ga", "Ga", "Ga", "Ga", "Ga", "Ga", "N", "N", "N", "N", "N", "N", "N", "N", "Ga", "Ga", "Ga", "Ga", "Ga", "Ga", "Ga", "Ga", "N", "N", "N", "N", "N", "N", "N", "N", "Ga", "Ga", "Ga", "Ga", "Ga", "Ga", "Ga", "Ga", "N", "N", "N", "N", "N", "N", "N", "N", "Ga", "Ga", "Ga", "Ga", "Ga", "Ga", "Ga", "Ga", "N", "N", "N", "N", "N", "N", "N", "N", "Ga", "Ga", "Ga", "Ga", "Ga", "Ga", "Ga", "Ga", "N", "N", "N", "N", "N", "N", "N", "N", "Ga", "Ga", "Ga", "Ga", "Ga", "Ga", "Ga", "Ga", "N", "N", "N", "N", "N", "N", "N", "N", "Ga", "Ga", "Ga", "Ga", "Ga", "Ga", "Ga", "Ga", "N", "N", "N", "N", "N", "N", "N", "N", "Ga", "Ga", "Ga", "Ga", "Ga", "Ga", "Ga", "Ga", "N", "N", "N", "N", "N", "N", "N", "N", "Ga", "Ga", "Ga", "Ga", "Ga", "Ga", "Ga", "Ga", "N", "N", "N", "N", "N", "N", "N", "N", "Ga", "Ga", "Ga", "Ga", "Ga", "Ga", "Ga", "Pd", "Pd", "Ga", "Pd", "Pd", "Ga", "Ga", "Ga", "Ga", "Ga", "Ga", "Pd", "Ga", "Ga", "Ga", "Ga", "Ga", "Pd", "Ga", "Ga", "Ga", "Ga", "Ga", "Pd", "Ga", "Ga", "Ga", "Ga", "Ga", "Pd", "Ga", "Ga", "Ga", "Ga"], "cartesian_positions_angstrom": [[-3.806, 0.554, -15.835], [-1.332, 1.081, -15.707], [-7.443, -5.32, -15.344], [-4.354, 3.946, -15.5], [-6.087, 1.654, -15.164], [-7.961, -0.333, -14.834], [-8.357, -3.149, -14.314], [-4.774, -2.062, -14.378], [-9.578, -5.171, -13.395], [-3.21, 5.112, -13.482], [-2.285, 0.651, -13.29], [-4.822, 0.21, -13.207], [-6.415, -4.127, -13.043], [-4.897, 3.159, -13.12], [-7.069, 1.549, -12.944], [-9.578, -1.31, -13.016], [-6.754, -1.461, -12.831], [-3.188, 5.474, -10.884], [-4.754, -2.818, -10.745], [-6.38, 0.003, -10.727], [-6.377, -5.527, -10.681], [-3.212, 0.026, -10.675], [-4.789, 2.777, -10.698], [-7.914, -2.714, -10.72], [-1.592, 2.751, -10.795], [-1.571, 0.907, -10.104], [-7.979, -4.58, -10.096], [-9.568, -1.871, -10.088], [-3.204, -1.814, -10.056], [-3.167, 3.672, -10.075], [-6.314, -1.853, -10.009], [-4.795, 0.942, -10.027], [-4.786, -4.642, -9.988], [-9.566, -1.853, -8.12], [-3.192, -1.83, -8.095], [-3.176, 3.683, -8.13], [-1.577, 0.917, -8.135], [-4.782, 0.929, -8.08], [-4.776, -4.614, -8.06], [-6.355, -1.845, -8.07], [-7.973, -4.597, -8.12], [-1.586, 2.756, -7.48], [-7.968, -2.762, -7.465], [-3.177, 0.012, -7.465], [-4.778, 2.776, -7.466], [-6.389, -5.534, -7.466], [-4.766, -2.768, -7.436], [-6.364, -0.004, -7.434], [-11.155, -2.766, -7.473], [-7.973, -2.764, -5.51], [-6.372, -0.002, -5.492], [-4.778, 2.767, -5.512], [-6.384, -5.529, -5.511], [-4.776, -2.763, -5.493], [-3.182, 0.004, -5.511], [-9.563, -5.526, -5.522], [0.001, -0.002, -5.518], [-9.566, -1.844, -4.871], [-4.786, -4.608, -4.867], [-3.184, -1.836, -4.867], [-7.973, -4.604, -4.871], [-6.377, -1.846, -4.865], [-4.777, 0.925, -4.868], [-3.183, 3.681, -4.874], [-1.589, 0.921, -4.872], [-9.565, -1.841, -2.917], [-4.783, -4.602, -2.917], [-3.188, -1.841, -2.917], [-7.971, -4.602, -2.917], [-6.377, -1.841, -2.917], [-4.783, 0.92, -2.917], [-3.188, 3.682, -2.917], [-1.594, 0.92, -2.917], [-7.971, -2.761, -2.277], [-6.377, 0.0, -2.277], [-4.783, 2.761, -2.277], [-6.377, -5.522, -2.277], [-4.783, -2.761, -2.277], [-3.188, 0.0, -2.277], [-9.565, -5.522, -2.277], [0.0, 0.0, -2.277], [-7.971, -2.761, -0.32], [-6.377, 0.0, -0.32], [-4.783, 2.761, -0.32], [-6.377, -5.522, -0.32], [-4.783, -2.761, -0.32], [-3.188, 0.0, -0.32], [-9.565, -5.522, -0.32], [0.0, 0.0, -0.32], [-9.565, -1.841, 0.32], [-4.783, -4.602, 0.32], [-3.188, -1.841, 0.32], [-7.971, -4.602, 0.32], [-6.377, -1.841, 0.32], [-4.783, 0.92, 0.32], [-3.188, 3.682, 0.32], [-1.594, 0.92, 0.32], [-9.565, -1.841, 2.277], [-4.783, -4.602, 2.277], [-3.188, -1.841, 2.277], [-7.971, -4.602, 2.277], [-6.377, -1.841, 2.277], [-4.783, 0.92, 2.277], [-3.188, 3.682, 2.277], [-1.594, 0.92, 2.277], [-7.971, -2.761, 2.917], [-6.377, 0.0, 2.917], [-4.783, 2.761, 2.917], [-6.377, -5.522, 2.917], [-4.783, -2.761, 2.917], [-3.188, 0.0, 2.917], [-9.565, -5.522, 2.917], [0.0, 0.0, 2.917], [-7.964, -2.759, 4.873], [-6.378, 0.0, 4.876], [-4.786, 2.764, 4.869], [-6.374, -5.521, 4.878], [-4.784, -2.76, 4.876], [-3.19, 0.002, 4.875], [-9.564, -5.518, 4.868], [0.004, 0.002, 4.87], [-9.557, -1.842, 5.508], [-4.78, -4.599, 5.517], [-3.191, -1.842, 5.507], [-7.97, -4.598, 5.508], [-6.375, -1.838, 5.527], [-4.787, 0.926, 5.504], [-3.19, 3.682, 5.496], [-1.591, 0.925, 5.493], [-1.585, 0.933, 7.445], [-4.787, 0.936, 7.46], [-3.188, 3.687, 7.448], [-3.192, -1.841, 7.465], [-9.546, -1.849, 7.464], [-4.774, -4.593, 7.477], [-7.973, -4.593, 7.465], [-6.369, -1.838, 7.494], [-3.187, 0.01, 8.044], [-6.376, -5.523, 8.074], [-11.152, -2.757, 8.068], [-4.778, 2.778, 8.101], [-1.598, 2.771, 8.09], [-6.368, 0.01, 8.127], [-4.777, -2.76, 8.137], [-7.957, -2.765, 8.14], [-3.167, 0.03, 9.979], [-6.391, -5.539, 10.009], [-7.978, -8.263, 10.022], [-4.774, 2.798, 10.067], [-6.358, 0.028, 10.094], [-4.781, -2.765, 10.116], [-1.615, 2.749, 10.057], [-7.967, -2.786, 10.123], [-3.184, -1.801, 10.654], [-4.739, 0.965, 10.675], [-1.592, 0.914, 10.624], [-9.567, -1.849, 10.66], [-4.811, -4.624, 10.698], [-7.981, -4.648, 10.712], [-3.176, 3.718, 10.715], [-6.371, -1.824, 10.741], [-3.207, -1.439, 12.572], [-4.245, 0.933, 12.597], [-5.058, -4.958, 12.626], [-8.107, -5.15, 12.628], [-3.298, 4.044, 12.647], [-6.341, -1.603, 12.699], [-9.63, -1.677, 12.624], [-1.497, 0.762, 12.838], [-4.94, 2.867, 14.168], [-6.233, 0.654, 14.115], [-4.629, -2.854, 14.06], [-9.265, -3.546, 14.21], [-6.795, -3.76, 14.504], [-2.423, 2.374, 14.524], [-8.01, -7.681, 15.041], [-2.474, -0.372, 15.206], [-5.793, -1.086, 15.808], [-7.271, -5.581, 16.258], [-4.801, -4.872, 16.088], [-3.145, -2.856, 16.308], [-8.292, -2.073, 16.238], [-9.714, -4.426, 16.623], [-3.793, 1.882, 16.687], [-5.632, -2.882, 17.575], [-3.823, -0.616, 17.538], [-1.134, -0.257, 17.486], [-5.991, 0.633, 18.106], [-5.293, -5.77, 18.29], [-8.593, -6.184, 18.439], [-2.357, -2.471, 18.898], [-2.955, 3.5, 18.846], [-9.195, -2.734, 18.86], [-2.908, 0.912, 19.536], [-4.473, -1.185, 19.941], [-6.695, -3.354, 19.854], [-0.525, 0.077, 20.314], [-6.719, -6.029, 20.253], [-7.091, -0.005, 20.521], [-8.966, -4.741, 20.694], [-3.716, 2.856, 21.241], [-3.509, -3.15, 21.496]]}}, {"contact_face": "(101)", "contact_strains_percent": [-0.9, -6.5], "area_angstrom2": 35.2, "formula": "Ga60N36Pd6", "electron_barrier_eV": 1.22, "hole_barrier_eV": 1.93, "interface_energy_J_per_m2": 0.96, "rough_electron_barrier_at_the_opposite_face_eV": 0.92, "k_mesh": [6, 6, 1], "largest_force_eV_per_angstrom": 0.073, "relaxation_settled": true, "thickest_mixed_layer_angstrom": 0.0, "contact_atoms": 30, "contact_atoms_over_3.6_angstrom_from_the_semiconductors": 20, "structure_from_the_learned_potential": {"lattice_angstrom": [[6.377, 0.0, 0.0], [3.188, 5.523, 0.0], [0.933, -1.53, 38.057]], "species": ["Pd", "Ga", "Ga", "Ga", "Ga", "Ga", "Pd", "Pd", "Ga", "Ga", "Ga", "Ga", "N", "N", "N", "N", "Ga", "Ga", "Ga", "Ga", "N", "N", "N", "N", "Ga", "Ga", "Ga", "Ga", "N", "N", "N", "N", "Ga", "Ga", "Ga", "Ga", "N", "N", "N", "N", "Ga", "Ga", "Ga", "Ga", "N", "N", "N", "N", "Ga", "Ga", "Ga", "Ga", "N", "N", "N", "N", "Ga", "Ga", "Ga", "Ga", "N", "N", "N", "N", "Ga", "Ga", "Ga", "Ga", "N", "N", "N", "N", "Ga", "Ga", "Ga", "Ga", "N", "N", "N", "N", "Ga", "Ga", "Ga", "Ga", "Pd", "Ga", "Ga", "Ga", "Ga", "Ga", "Pd", "Ga", "Ga", "Ga", "Ga", "Ga", "Pd", "Ga", "Ga", "Ga", "Ga", "Ga"], "cartesian_positions_angstrom": [[7.082, 5.181, -15.498], [4.803, 3.678, -15.338], [9.352, 5.468, -14.187], [8.075, 2.914, -14.153], [3.918, 1.097, -13.337], [6.095, 4.427, -13.08], [3.81, 3.481, -12.97], [6.253, 1.947, -12.712], [6.385, 0.029, -10.806], [7.924, 2.74, -10.76], [3.204, -0.004, -10.673], [4.813, 2.747, -10.656], [3.162, 3.686, -10.146], [1.606, 0.908, -10.079], [4.792, 0.901, -10.034], [6.387, 3.69, -9.999], [1.595, 0.916, -8.097], [3.179, 3.683, -8.118], [4.787, 0.909, -8.074], [6.382, 3.683, -8.055], [4.772, 2.76, -7.48], [3.195, 5.514, -7.473], [1.602, 2.753, -7.47], [3.186, 0.003, -7.455], [0.003, -0.004, -5.504], [1.599, 2.759, -5.502], [3.188, 0.002, -5.495], [4.779, 2.762, -5.508], [4.786, 0.921, -4.879], [6.376, 3.678, -4.881], [1.592, 0.92, -4.875], [3.189, 3.68, -4.875], [4.783, 0.92, -2.917], [6.377, 3.682, -2.917], [1.594, 0.92, -2.917], [3.188, 3.682, -2.917], [0.0, 0.0, -2.277], [1.594, 2.761, -2.277], [3.188, 0.0, -2.277], [4.783, 2.761, -2.277], [0.0, 0.0, -0.32], [1.594, 2.761, -0.32], [3.188, 0.0, -0.32], [4.783, 2.761, -0.32], [4.783, 0.92, 0.32], [6.377, 3.682, 0.32], [1.594, 0.92, 0.32], [3.188, 3.682, 0.32], [4.783, 0.92, 2.277], [6.377, 3.682, 2.277], [1.594, 0.92, 2.277], [3.188, 3.682, 2.277], [0.0, 0.0, 2.917], [1.594, 2.761, 2.917], [3.188, 0.0, 2.917], [4.783, 2.761, 2.917], [0.002, 0.003, 4.867], [1.594, 2.766, 4.864], [3.189, 0.002, 4.865], [4.784, 2.765, 4.866], [4.782, 0.924, 5.507], [6.377, 3.684, 5.515], [1.596, 0.926, 5.509], [3.188, 3.682, 5.512], [4.782, 0.926, 7.45], [1.6, 0.935, 7.454], [6.378, 3.684, 7.462], [3.186, 3.68, 7.459], [0.004, 0.006, 8.079], [6.377, 5.528, 8.103], [4.782, 2.762, 8.108], [7.968, 2.769, 8.126], [0.02, 0.008, 10.005], [3.181, 0.006, 10.047], [4.78, 2.765, 10.056], [7.962, 2.775, 10.092], [4.791, 0.914, 10.675], [3.192, 3.694, 10.683], [1.597, 0.932, 10.695], [6.358, 3.69, 10.722], [5.008, 0.717, 12.601], [3.276, 3.988, 12.619], [1.56, 0.735, 12.671], [6.177, 3.918, 12.69], [7.945, 2.806, 14.155], [4.01, 2.128, 14.394], [8.264, 5.017, 15.177], [0.847, 0.806, 15.548], [5.881, 3.4, 15.628], [2.555, 2.686, 16.657], [4.791, 1.282, 16.897], [5.857, 5.455, 17.185], [8.956, 4.779, 18.252], [4.883, 3.208, 18.396], [7.105, 1.72, 18.311], [3.914, 0.992, 19.484], [4.809, 5.254, 19.695], [7.13, 3.852, 19.991], [3.902, 3.238, 21.12], [1.773, 1.599, 21.246], [5.77, 0.11, 21.17], [5.834, 4.863, 22.279]]}, "structure_relaxed_in_r2scan": {"lattice_angstrom": [[6.377, 0.0, 0.0], [3.188, 5.523, 0.0], [1.075, -1.524, 37.975]], "species": ["Pd", "Ga", "Ga", "Ga", "Ga", "Ga", "Pd", "Pd", "Ga", "Ga", "Ga", "Ga", "N", "N", "N", "N", "Ga", "Ga", "Ga", "Ga", "N", "N", "N", "N", "Ga", "Ga", "Ga", "Ga", "N", "N", "N", "N", "Ga", "Ga", "Ga", "Ga", "N", "N", "N", "N", "Ga", "Ga", "Ga", "Ga", "N", "N", "N", "N", "Ga", "Ga", "Ga", "Ga", "N", "N", "N", "N", "Ga", "Ga", "Ga", "Ga", "N", "N", "N", "N", "Ga", "Ga", "Ga", "Ga", "N", "N", "N", "N", "Ga", "Ga", "Ga", "Ga", "N", "N", "N", "N", "Ga", "Ga", "Ga", "Ga", "Pd", "Ga", "Ga", "Ga", "Ga", "Ga", "Pd", "Ga", "Ga", "Ga", "Ga", "Ga", "Pd", "Ga", "Ga", "Ga", "Ga", "Ga"], "cartesian_positions_angstrom": [[6.976, 5.291, -15.448], [4.726, 3.79, -15.278], [9.3, 5.478, -14.214], [8.043, 3.018, -14.115], [3.889, 1.202, -13.336], [6.09, 4.446, -13.053], [3.77, 3.562, -12.889], [6.25, 1.938, -12.716], [6.401, 0.042, -10.821], [7.931, 2.734, -10.766], [3.223, -0.012, -10.729], [4.807, 2.747, -10.678], [3.159, 3.695, -10.121], [1.63, 0.904, -10.078], [4.796, 0.903, -10.033], [6.388, 3.681, -10.001], [1.608, 0.911, -8.115], [3.184, 3.684, -8.127], [4.791, 0.907, -8.092], [6.386, 3.676, -8.072], [4.775, 2.758, -7.469], [3.203, 5.516, -7.468], [1.607, 2.75, -7.464], [3.194, -0.004, -7.449], [0.009, -0.003, -5.511], [1.604, 2.758, -5.509], [3.194, -0.0, -5.502], [4.783, 2.76, -5.512], [4.791, 0.92, -4.872], [6.382, 3.678, -4.874], [1.599, 0.919, -4.868], [3.193, 3.682, -4.87], [4.783, 0.92, -2.917], [6.377, 3.682, -2.917], [1.594, 0.92, -2.917], [3.188, 3.682, -2.917], [0.0, 0.0, -2.277], [1.594, 2.761, -2.277], [3.188, 0.0, -2.277], [4.783, 2.761, -2.277], [0.0, 0.0, -0.32], [1.594, 2.761, -0.32], [3.188, 0.0, -0.32], [4.783, 2.761, -0.32], [4.783, 0.92, 0.32], [6.377, 3.682, 0.32], [1.594, 0.92, 0.32], [3.188, 3.682, 0.32], [4.783, 0.92, 2.277], [6.377, 3.682, 2.277], [1.594, 0.92, 2.277], [3.188, 3.682, 2.277], [0.0, 0.0, 2.917], [1.594, 2.761, 2.917], [3.188, 0.0, 2.917], [4.783, 2.761, 2.917], [-0.004, -0.009, 4.878], [1.589, 2.755, 4.874], [3.182, -0.01, 4.876], [4.776, 2.753, 4.875], [4.776, 0.91, 5.504], [6.37, 3.671, 5.512], [1.59, 0.916, 5.507], [3.182, 3.67, 5.513], [4.763, 0.899, 7.46], [1.58, 0.916, 7.465], [6.358, 3.653, 7.475], [3.17, 3.653, 7.476], [-0.012, -0.018, 8.073], [6.355, 5.499, 8.09], [4.764, 2.73, 8.112], [7.95, 2.748, 8.13], [-0.004, -0.02, 10.013], [3.15, -0.032, 10.041], [4.756, 2.71, 10.084], [7.941, 2.757, 10.121], [4.762, 0.851, 10.679], [3.184, 3.669, 10.674], [1.573, 0.909, 10.686], [6.322, 3.654, 10.721], [4.841, 0.469, 12.618], [3.33, 4.003, 12.625], [1.559, 0.722, 12.668], [6.172, 3.99, 12.7], [7.977, 2.828, 14.108], [4.046, 2.099, 14.235], [8.364, 4.896, 15.424], [0.886, 0.789, 15.41], [5.948, 3.372, 15.557], [2.626, 2.646, 16.578], [4.857, 1.374, 16.826], [5.945, 5.463, 16.973], [8.986, 4.858, 18.256], [4.948, 3.346, 18.264], [7.18, 1.81, 18.23], [3.944, 1.159, 19.444], [4.87, 5.347, 19.681], [7.169, 4.015, 19.944], [3.9, 3.372, 20.969], [1.79, 1.795, 21.084], [5.733, 0.287, 21.116], [5.866, 5.038, 22.235]]}}], "notes_on_the_results": {"notes": ["the search could add or remove atoms at the chemical potentials given, as if from a reservoir, and the interface energy includes what that gained; had the two crystals been their only source, with pure elements left over, the same cells would give 1.20 J/m², or less if those elements reacted in turn"]}, "run_times": ["structure search with the learned potential PET-MAD, 2 runs (102 to 202 atoms): 511 to 911 s each on 16 vCPUs (AMD EPYC).", "r²SCAN relaxation in our DFT code, 2 runs (102 to 202 atoms): 126 to 464 s each on 16 vCPUs (AMD EPYC).", "r²SCAN single point in our DFT code (202 atoms): 2,208 s on 16 vCPUs (Intel Xeon).", "r²SCAN single point in our DFT code (102 atoms): 153 s on 16 vCPUs (AMD EPYC)."]}